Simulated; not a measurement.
{"formula": "PtS2", "space_group": "R-3m", "property": "effective masses", "method": {"name": "r²SCAN+rVV10 without spin–orbit coupling or phonons, as the bare bands' conductivity masses, averaged over each edge's carriers at 300 K", "program": "The DFT code and BoltzTraP2 26.3.1", "known_error": "In our tests against HSE06 with spin–orbit coupling, r²SCAN's mean masses were 8% off for the electrons of 12 semiconductors and 13% off for the holes of nine, which were mostly too light."}, "notes": ["A carrier's mass is the harmonic mean over directions.", "The distance to the next band is the least at one k-point, among the states within 0.1 eV of the edge.", "Spin–orbit coupling on its heavy atoms can change the masses markedly.", "Coordinates of k are in the reciprocal axes of the conventional cell.", "The remaining notes are on the crystal's structure and ground state.", "The gap in r²SCAN+rVV10 is typically 20 to 30% too narrow, by our tests."], "values": {"electron_mass_mₑ": 0.43, "electron_masses_by_direction_mₑ": {"in the ab plane": 0.36, "along c": 0.7}, "electron_density_of_states_mass_mₑ": 1.5, "effective_density_of_conduction_states_at_300_K_per_cm3": 4.7e+19, "conduction_bottom_at": "near k = (0, 0.25, 0.98)", "distance_to_the_next_conduction_band_eV": 1.11, "hole_mass_mₑ": 1.5, "hole_masses_by_direction_mₑ": {"in the ab plane": 1.2, "along c": 3.8}, "hole_density_of_states_mass_mₑ": 7.3, "effective_density_of_valence_states_at_300_K_per_cm3": 5e+20, "valence_top_at": "near k = (0.12, 0.14, 0.13)", "distance_to_the_next_valence_band_eV": 0.31}, "structure": {"cell": {"a": 3.523, "c": 18.561}, "sites": [["Pt", "3a", 0, 0, 0], ["S", "6c", 0, 0, 0.4005]], "relaxed_in": "r²SCAN+rVV10", "starting_structure": "a calculated one from the Alexandria database"}, "ground_state": {"method": "r²SCAN+rVV10", "program": "dft", "energy_above_hull_meV_per_atom": 38, "magnetic_order": "none"}, "notes_on_the_results": {"notes": ["The remaining notes are on the crystal's structure and ground state.", "The crystal lies 38 meV per atom above another structure of this formula, a measured one (COD 1541044) in space group P-3m1."]}, "run_times": {"this_property": ["r²SCAN+rVV10 single point with band energies, 6 runs (3 atoms, 196 k-points): from 4 s (bands at 262 k-points) to 8 s (bands at 320 k-points) on 4 vCPUs (AMD EPYC), summing to 38 s.", "BoltzTraP2, band interpolation and Boltzmann transport (3 atoms, 3 bands, 605 irreducible k-points): 11 s on 4 vCPUs (AMD EPYC).", "Together these used 3.3 vCPU-minutes."]}}